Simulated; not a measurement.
{"title": "On amorphous SiO₂ with 1.4 free OH per nm², SO₂Cl₂ hands one Cl to one Si atom, while the rest of it bonds to an O atom", "sort": "barrier of a ligand's transfer to an oxide", "process": "A model of a step in thermal atomic layer etching. Materials and reagents are varied systematically, so this pair needn't be a known or workable etch.", "equation": "O* + SO₂Cl₂ → O–SO₂Cl* + Cl*", "notation": "A star marks what is bound to the surface. Each gas is the one written molecule, though some would condense or form dimers, as those of Al and Ga do strongly.", "surface": "amorphous SiO₂ with 1.4 free OH per nm². The reacting atom is one of the top Si atoms, chosen for its low coordination. It starts with 4 O as neighbours. Only paths that hand the ligand to that atom were searched.", "series": [{"series": "On oxides, SO₂Cl₂ hands one Cl to a metal atom, while the rest of it bonds to an O atom", "what_changes": "the surface", "here": "amorphous SiO₂ with 1.4 free OH per nm²"}, {"series": "On amorphous SiO₂ with 1.4 free OH per nm², a reagent hands one Cl to one Si atom, while the rest of it bonds to an O atom", "what_changes": "the reagent", "here": "SO₂Cl₂"}], "method": {"slab": "The slab was cut from a glass that the learned potential PET-MAD-S 1.6 quenched from the melt, and that r²SCAN+rVV10 relaxed to zero stress. Its lower part is held, and the cut bonds there are capped with H or OH. That potential chose which silanols to condense, and annealed the top, and r²SCAN+rVV10 then chose among several forms. For this record DFT relaxed all but the 34 held atoms of the slab's 95 (Si₂₉H₈O₅₈), in a periodic cell of 12.05 by 12.04 Å at 91° (1.45 nm²) that is 27.5 Å high.", "dft": "Plane-wave PAW DFT, with a cutoff of 540 eV (around which the plane waves fade out), the Γ point alone, Gaussian smearing of 0.02 eV and a dipole correction. Each gas is one molecule in a box, at the same cutoff. Structures were converged on r²SCAN+rVV10's own forces, to 0.03 eV/Å unless a doubt says otherwise, by our optimiser, in which a learned potential only chooses the next point. Each energy is then a single point with a search for lower electronic states, magnetic ones included. The values in HSE06-D3(BJ), rev-vdW-DF2, RPBE and ωB97M-V are such single points on r²SCAN+rVV10's structures, and not those methods' own minima or saddles. RPBE has no dispersion term, so can put a state that dispersion binds, as it does a large adsorbed molecule, far too high.", "search": "Paths were searched with the potential PET-MAD (PET-MAD-S 1.6, learned from r²SCAN without spin), with D3(BJ) added. From 8 choices of reacting atoms it relaxed 224 poses with the bonds half made, tried to climb from 32 of them to saddles, and drove the bonds from 20 other starts, and found 26 paths, repeats included. The choices were of these sorts: S goes to a terminal O of the same Si atom; S goes to a bridging O of the same Si atom. 6 of the lowest paths were then tried in DFT. The record gives one that runs downhill from the gas if there is one, and otherwise the lowest, preferring those without side reactions. Each saddle has a negative curvature in DFT, and was followed down on both sides. A lower path, or another reaction altogether, may exist. Any barrier between the gas and the path's start wasn't searched for in DFT.", "clusters": "A value “on a cluster” is the slab's in ωB97M-V, plus the named method's less ωB97M-V's on H6Cl2O6SSi2, which is cut from each structure around the reacting atoms, with H on its 5 cut bonds. A gas is its own cluster. Those runs are the DFT code's, all-electron and scalar-relativistic, with the functionals in x2c-TZVPPall with added diffuse functions, and with no counterpoise correction. CCSD(T) is on restricted Hartree–Fock orbitals, with a frozen core and frozen natural orbitals, in x2c-TZVPPall, and MP2 adds the step to x2c-QZVPPall with diffuse functions, without extrapolating. Whatever the cluster leaves out, such as most of a molecule's binding by dispersion, stays the hybrid's. As a test of the cut, the change from r²SCAN+rVV10 to ωB97M-V in the barrier differs by 0.02 eV between cluster and slab, or 1% of that value.", "zero_point_terms": "They are harmonic, from the vibrations of 12 atoms at and around the reacting bonds, with all the others held.", "warnings": "The optimiser's points go through the program's interface for dynamics, which can warn of a trajectory's energy whenever the search jumps to an unrelated structure. A real change of electronic state at a given structure shows against its single point, and is then listed as a doubt."}, "known_errors": ["This sort of step hasn't been checked against measurements on surfaces.", "A search with twice the effort and another seed led DFT to a highest saddle or a product over 0.1 eV lower in 8 of 28 repeated cases (by up to 1.19 eV), and to another sort of outcome in 3. On bare oxides alone, it found a lower one in 4 of 7. A finer k-mesh changed 14 cases' energies by 0.003 eV on average (0.4% of their mean size), and by at most 0.01.", "Molecules and crystals passed our check of the changes between like cases, against measured or tabulated enthalpies, which include the vibrations that these energies lack. r²SCAN+rVV10's mean errors, with their shares of the enthalpies' mean size, were 0.17 eV (5%) for 19 sublimations of halides, 0.10 eV (9%) for 13 gaseous dimers and adducts, 0.31 eV (33%) for 9 gas reactions that each exchange two to four F for Cl (half of it from InF₃ alone) and 0.33 eV (35%) for 4 reactions that form gaseous acetylacetonates. In the first two groups its values mostly lie above the enthalpies. On r²SCAN+rVV10's structures the four shares were 4, 8, 50 and 52% in HSE06-D3(BJ); 11, 10, 39 and 46% in rev-vdW-DF2; 43, 42, 41 and 53% in RPBE; 4, 5, 35 and 24% in ωB97M-V.", "Energies are electronic ones, extrapolated to no smearing, with no zero-point, thermal or entropy terms and no spin–orbit coupling. They hold for this slab and coverage, and the slab's size wasn't varied for this case.", "Products in which the halogen has also taken the site of one of the surface's O weren't sought, so the series leave out the few that turned up. "], "doubts": ["This is one patch of 1.5 nm² of one glass, whose sites differ from each other and from other patches'. It has strained small rings, and hollows about 5 Å deep. Its two silanols are a vicinal pair, with no hydrogen bond. One top Si is strongly flattened, and may be unusually reactive.", "The reacting Si is in a strained three-membered ring, so it's probably more reactive than most of a silica surface."], "reacting_bonds": {"site_and_mechanism": "S goes to a bridging O of the same Si atom", "bonds_to_form": ["Cl99–Si79", "S96–O80"], "bonds_to_break": ["S96–Cl99"], "bonds_free_to_break_or_stay": ["O80–Si79"]}, "outcome": "One saddle was found on the path.", "values": [{"quantity": "barrier", "definition": "The energy of the saddle less that of the adsorbed complex. The path itself starts 0.17 eV above the latter, and no barrier between those two was calculated.", "eV": {"r²SCAN+rVV10": 2.15, "CCSD(T) on a cluster": 2.62, "HSE06-D3(BJ)": 2.42, "rev-vdW-DF2": 2.04, "RPBE": 2.3, "ωB97M-V": 2.52}, "agreement": "The slab's 4 methods with dispersion span 0.48 eV, or 22% of r²SCAN+rVV10's value.", "zero_point_term_to_add_eV": {"r²SCAN+rVV10": -0.03}}, {"quantity": "saddle's energy from the gas", "definition": "The energy of the saddle less that of the reactants apart. It's negative where the saddle lies below the gas's level.", "eV": {"r²SCAN+rVV10": 1.52, "CCSD(T) on a cluster": 1.94, "HSE06-D3(BJ)": 1.71, "rev-vdW-DF2": 1.51, "RPBE": 2.59, "ωB97M-V": 1.84}, "agreement": "The slab's 4 methods with dispersion agree on the sign, and span 0.33 eV, or 22% of r²SCAN+rVV10's value. RPBE, without dispersion, has the same sign as r²SCAN+rVV10.", "zero_point_term_to_add_eV": {"r²SCAN+rVV10": 0.01}}, {"quantity": "reverse barrier", "definition": "The energy of the saddle less that of the path's end.", "eV": {"r²SCAN+rVV10": 3.07, "CCSD(T) on a cluster": 3.52, "HSE06-D3(BJ)": 3.38, "rev-vdW-DF2": 2.66, "RPBE": 2.83, "ωB97M-V": 3.46}, "agreement": "The slab's 4 methods with dispersion span 0.80 eV, or 26% of r²SCAN+rVV10's value.", "zero_point_term_to_add_eV": {"r²SCAN+rVV10": -0.04}}, {"quantity": "largest rise", "definition": "Each method's own largest rise from one state to a later one, between the reactants and the products, among the states that it calculated. In r²SCAN+rVV10 it's from the adsorbed complex to the saddle.", "eV": {"r²SCAN+rVV10": 2.15, "CCSD(T) on a cluster": 2.62, "HSE06-D3(BJ)": 2.42, "rev-vdW-DF2": 2.04, "RPBE": 2.59, "ωB97M-V": 2.52}, "agreement": "The slab's 4 methods with dispersion span 0.48 eV, or 22% of r²SCAN+rVV10's value.", "zero_point_term_to_add_eV": {"r²SCAN+rVV10": -0.03}}, {"quantity": "adsorption energy", "definition": "The energy of the adsorbed complex less that of the reactants apart. It's negative where the gas binds, before it reacts. Only places near the reacting sites were searched.", "eV": {"r²SCAN+rVV10": -0.63, "CCSD(T) on a cluster": -0.68, "HSE06-D3(BJ)": -0.71, "rev-vdW-DF2": -0.53, "RPBE": 0.29, "ωB97M-V": -0.67}, "agreement": "The slab's 4 methods with dispersion agree on the sign, and span 0.18 eV, or 29% of r²SCAN+rVV10's value. RPBE, without dispersion, has the opposite sign to r²SCAN+rVV10.", "zero_point_term_to_add_eV": {"r²SCAN+rVV10": 0.04}}, {"quantity": "reaction energy", "definition": "The energy of the path's end less that of the reactants apart. It's negative where the step releases energy. The product is the minimum in which this path ends, and may not be the lowest.", "eV": {"r²SCAN+rVV10": -1.55, "CCSD(T) on a cluster": -1.57, "HSE06-D3(BJ)": -1.67, "rev-vdW-DF2": -1.15, "RPBE": -0.24, "ωB97M-V": -1.62}, "agreement": "The slab's 4 methods with dispersion agree on the sign, and span 0.52 eV, or 34% of r²SCAN+rVV10's value. RPBE, without dispersion, has the same sign as r²SCAN+rVV10.", "zero_point_term_to_add_eV": {"r²SCAN+rVV10": 0.05}}, {"quantity": "reaction energy to the lowest product found", "definition": "The same equation's energy, to the lowest product of a separate search over sites and conformers, which a learned potential proposed and DFT relaxed. No path to that product was calculated. This case's series take this value. Its route or site: S goes to a bridging O of the same Si atom. In it Si79 is bonded to O94, O70, O68 and Cl100; O80 is bonded to S96 and Si75; S96 is bonded to O97, O98, O80 and Cl99; Cl100 is bonded to Si79.", "eV": {"r²SCAN+rVV10": -1.71, "HSE06-D3(BJ)": -1.83, "rev-vdW-DF2": -1.3, "RPBE": -0.38, "ωB97M-V": -1.78}, "agreement": "The slab's 4 methods with dispersion agree on the sign, and span 0.53 eV, or 31% of r²SCAN+rVV10's value. RPBE, without dispersion, has the same sign as r²SCAN+rVV10."}], "rate_constants": {"about": "log₁₀ of rates in s⁻¹ over one saddle at one site, by harmonic transition-state theory. Each takes its method's energies, and r²SCAN+rVV10's quantum vibrations of the atoms that the zero-point terms cover, with those under 50 cm⁻¹ raised to that. The spread is that of the methods with dispersion. It isn't the whole error, since tunnelling, other paths, anharmonic motion and the other atoms' entropy are left out. None is given where a barrier is too low for the theory, or from a molecule that the method binds by under 3kT. They haven't been checked against measurements, and aren't rates of growth or etching.", "tables": [{"of": "From the gas over the saddle. It's for a free site and an ideal gas at 1 Torr, and holds while adsorbed molecules mostly desorb again. None is given where they would mostly fill the site.", "rates": [{"celsius": 150, "log10_per_second": {"r²SCAN+rVV10": -18.5, "CCSD(T) on a cluster": -23.5, "HSE06-D3(BJ)": -20.7, "rev-vdW-DF2": -18.3, "RPBE": -31.1, "ωB97M-V": -22.3}, "spread_in_decades": 5.2}, {"celsius": 250, "log10_per_second": {"r²SCAN+rVV10": -14.8, "CCSD(T) on a cluster": -18.9, "HSE06-D3(BJ)": -16.6, "rev-vdW-DF2": -14.7, "RPBE": -25.1, "ωB97M-V": -17.9}, "spread_in_decades": 4.2}, {"celsius": 350, "log10_per_second": {"r²SCAN+rVV10": -12.4, "CCSD(T) on a cluster": -15.8, "HSE06-D3(BJ)": -13.9, "rev-vdW-DF2": -12.3, "RPBE": -21.0, "ωB97M-V": -15.0}, "spread_in_decades": 3.5}]}, {"of": "From the adsorbed complex over the saddle. The molecule can desorb instead, so this doesn't rank gases by how readily they react.", "rates": [{"celsius": 150, "log10_per_second": {"r²SCAN+rVV10": -13.3, "CCSD(T) on a cluster": -18.9, "HSE06-D3(BJ)": -16.5, "rev-vdW-DF2": -12.0, "RPBE": null, "ωB97M-V": -17.7}, "spread_in_decades": 6.9}, {"celsius": 250, "log10_per_second": {"r²SCAN+rVV10": -8.4, "CCSD(T) on a cluster": -13.0, "HSE06-D3(BJ)": -11.1, "rev-vdW-DF2": -7.3, "RPBE": null, "ωB97M-V": -12.0}, "spread_in_decades": 5.7}, {"celsius": 350, "log10_per_second": {"r²SCAN+rVV10": -5.1, "CCSD(T) on a cluster": -8.9, "HSE06-D3(BJ)": -7.3, "rev-vdW-DF2": -4.2, "RPBE": null, "ωB97M-V": -8.1}, "spread_in_decades": 4.7}]}, {"of": "Backwards from the path's end over the saddle.", "rates": [{"celsius": 150, "log10_per_second": {"r²SCAN+rVV10": -23.7, "CCSD(T) on a cluster": -29.0, "HSE06-D3(BJ)": -27.4, "rev-vdW-DF2": -18.8, "RPBE": -20.8, "ωB97M-V": -28.4}, "spread_in_decades": 10.2}, {"celsius": 250, "log10_per_second": {"r²SCAN+rVV10": -16.8, "CCSD(T) on a cluster": -21.1, "HSE06-D3(BJ)": -19.8, "rev-vdW-DF2": -12.8, "RPBE": -14.4, "ωB97M-V": -20.5}, "spread_in_decades": 8.3}, {"celsius": 350, "log10_per_second": {"r²SCAN+rVV10": -12.0, "CCSD(T) on a cluster": -15.7, "HSE06-D3(BJ)": -14.6, "rev-vdW-DF2": -8.7, "RPBE": -10.1, "ωB97M-V": -15.2}, "spread_in_decades": 7.0}]}]}, "states": {"about": "All of these are r²SCAN+rVV10's, unless a key names another method. An atom's number is its place in the cell, and a bonded neighbour is any atom within about 1.3 times the sum of the covalent radii, which at a saddle can be a mere contact. Energies count from the surface before the step, with any arriving gas far away. An imaginary wavenumber is from DFT's curvature along a direction that the optimiser's model gave, so its size is a lower limit. Stiff vibrations are the harmonic ones above 1300 cm⁻¹, of the atoms around the reacting bonds alone. A slab's gap and edges are those of the whole thin slab at its k-points, surface states and underside included, so they aren't the material's own. Where a molecule has no bound empty level, its LUMO is a state of its box. The dipole is the whole cell's, and is positive where its positive end is on top.", "in_order": [{"state": "the surface before the step", "is": "a minimum", "lengths_Å": {"O80–Si79": 1.67}, "stiff_vibrations_per_cm": [3891], "bonded_neighbours_Å": {"Si79": "O94 1.62, O70 1.62, O68 1.65, O80 1.67", "O80": "Si75 1.67, Si79 1.67"}, "bader_charges_e": {"Si79": 3.34, "O80": -1.67}, "gap_eV": {"r²SCAN+rVV10": 5.78, "HSE06-D3(BJ)": 6.88}, "band_edges_from_the_vacuum_eV": {"r²SCAN+rVV10": {"highest_filled": -7.84, "lowest_empty": -2.07}, "HSE06-D3(BJ)": {"highest_filled": -8.77, "lowest_empty": -1.89}}, "dipole_e_Å": -0.31}, {"state": "the arriving gas", "is": "a molecule of SO₂Cl₂", "lengths_Å": {"S96–Cl99": 2.03}, "stiff_vibrations_per_cm": [1442], "bonded_neighbours_Å": {"S96": "O98 1.42, O97 1.42, Cl100 2.03, Cl99 2.03", "Cl99": "S96 2.03"}, "bader_charges_e": {"S96": 2.97, "Cl99": -0.21}, "homo_lumo_gap_eV": {"r²SCAN+rVV10": 4.77, "HSE06-D3(BJ)": 5.97}}, {"state": "the adsorbed complex", "is": "a minimum off the path, the lowest that was found with the gas whole, which may lie at another site", "energy_eV": -0.63, "lengths_Å": {"S96–Cl99": 2.01, "O98–H92": 1.96, "O97–H95": 1.99}, "stiff_vibrations_per_cm": [1406, 3810], "bonded_neighbours_Å": {"H92": "O91 0.96", "H95": "O94 0.96", "S96": "O97 1.42, O98 1.42, Cl100 2.01, Cl99 2.01", "O97": "S96 1.42", "O98": "S96 1.42", "Cl99": "S96 2.01"}, "bader_charges_e": {"H92": 0.63, "H95": 0.63, "S96": 2.96, "O97": -1.31, "O98": -1.3, "Cl99": -0.17, "sum over the atoms from the gas": 0.01}, "gap_eV": {"r²SCAN+rVV10": 3.54, "HSE06-D3(BJ)": 4.91}, "dipole_e_Å": -0.23}, {"state": "the path's start", "is": "a minimum", "energy_eV": -0.45, "lengths_Å": {"Cl99–Si79": 3.8, "S96–O80": 3.5, "S96–Cl99": 2.01, "O80–Si79": 1.67}}, {"state": "the saddle", "is": "a saddle", "energy_eV": 1.52, "lengths_Å": {"Cl99–Si79": 2.27, "S96–O80": 2.09, "S96–Cl99": 2.31, "O80–Si79": 2.18}, "angles_deg": {"S96–Cl99–Si79": 98, "O80–Si79–Cl99": 71, "Cl99–S96–O80": 72, "Si79–O80–S96": 108}, "imaginary_wavenumber_per_cm": 200, "stiff_vibrations_per_cm": [1420, 3842], "bonded_neighbours_Å": {"Si79": "O94 1.61, O70 1.63, O68 1.64, O80 2.18, Cl99 2.27", "O80": "Si75 1.64, Si79 2.18, S96 2.09", "S96": "O98 1.42, O97 1.43, O80 2.09, Cl100 2.11, Cl99 2.31", "Cl99": "Si79 2.27, S96 2.31"}, "bader_charges_e": {"Si79": 3.26, "O80": -1.43, "S96": 2.93, "Cl99": -0.41, "sum over the atoms from the gas": -0.21}, "gap_eV": {"r²SCAN+rVV10": 2.42, "HSE06-D3(BJ)": 3.64}, "dipole_e_Å": -0.61}, {"state": "the path's end", "is": "a minimum", "energy_eV": -1.55, "lengths_Å": {"Cl99–Si79": 2.07, "S96–O80": 1.58, "S96–Cl99": 4.12, "O80–Si79": 3.46}, "stiff_vibrations_per_cm": [1449, 3822], "bonded_neighbours_Å": {"Si79": "O70 1.60, O94 1.61, O68 1.63, Cl99 2.07", "O80": "S96 1.58, Si75 1.68", "S96": "O98 1.42, O97 1.42, O80 1.58, Cl100 2.03", "Cl99": "Si79 2.07"}, "bader_charges_e": {"Si79": 3.28, "O80": -1.5, "S96": 3.5, "Cl99": -0.79, "sum over the atoms from the gas": -0.16}, "gap_eV": {"r²SCAN+rVV10": 5.51, "HSE06-D3(BJ)": 6.81}, "dipole_e_Å": -0.89}]}, "structures": {"about": "Positions in Å of the reacting groups and the atoms that hold them, with the vacuum along +z. The minima and saddles are r²SCAN+rVV10's. The slab is periodic in its plane, so two bonded atoms may be printed a cell apart.", "the path's start": "O68 11.75 6.09 13.34; O70 9.83 6.06 15.10; Si75 13.24 8.56 14.43; Si79 11.43 6.28 14.94; O80 12.16 7.72 15.38; O94 12.10 5.11 15.84; S96 10.78 10.23 17.38; O97 11.90 10.37 16.51; O98 10.92 9.83 18.74; Cl99 9.38 9.06 16.52; Cl100 9.81 12.03 17.36", "the saddle": "O68 11.76 6.30 13.56; O70 9.72 5.60 14.93; Si75 13.41 8.69 14.49; Si79 11.13 6.42 15.06; O80 12.50 8.01 15.66; O94 11.81 5.63 16.29; S96 11.44 9.35 16.87; O97 12.24 10.41 16.36; O98 11.67 8.51 17.99; Cl99 9.92 8.29 15.47; Cl100 9.76 10.46 17.50", "the path's end": "O68 11.54 6.05 13.23; O70 9.55 5.10 14.78; Si75 13.39 8.78 14.61; Si79 10.79 6.11 14.68; O80 12.86 8.45 16.16; O94 11.80 5.76 15.88; S96 12.88 9.31 17.49; O97 13.65 10.49 17.30; O98 13.09 8.40 18.55; Cl99 9.98 8.00 14.87; Cl100 10.94 9.90 17.58"}, "run_times": ["search for a molecule's low forms with the learned potential OrbMol-v2 (5 atoms): 14 s on 8 vCPUs (AMD EPYC).", "search for the step's paths with the learned potential PET-MAD and D3(BJ) (100 atoms): 3,749 s on 16 vCPUs (AMD EPYC).", "r²SCAN+rVV10 relaxation, with the learned potential PET-MAD choosing the steps, 9 runs (95 to 100 atoms): 37 to 114 s each on 16 vCPUs (AMD EPYC, Intel Xeon).", "r²SCAN+rVV10 single point, with a search for lower electronic states, 12 runs (95 to 100 atoms): 40 to 135 s each on 16 vCPUs (AMD EPYC, Intel Xeon).", "r²SCAN+rVV10 relaxation of a molecule in the DFT code, with the learned potential PET-MAD choosing the steps (5 atoms): 28 s on 8 vCPUs (AMD EPYC).", "r²SCAN+rVV10 single point of a molecule in the DFT code, with a search for lower electronic states (5 atoms): 22 s on 8 vCPUs (AMD EPYC).", "r²SCAN+rVV10 search for saddles and their ends in the DFT code, with the learned potential PET-MAD choosing the steps (100 atoms): 1,507 s on 16 vCPUs (Intel Xeon).", "search for the lowest product with the learned potential PET-MAD and D3(BJ) (100 atoms): 876 s on 16 vCPUs (AMD EPYC).", "rev-vdW-DF2 single point, with a search for lower electronic states, 2 runs (95 to 100 atoms): 44 to 62 s each on 16 vCPUs (AMD EPYC, Intel Xeon).", "RPBE single point, with a search for lower electronic states, 2 runs (95 to 100 atoms): 22 to 34 s each on 16 vCPUs (AMD EPYC).", "HSE06-D3(BJ) single point, with a search for lower electronic states (100 atoms): 149 s on 16 vCPUs (AMD EPYC).", "ωB97M-V single point, with a search for lower electronic states (100 atoms): 498 s on 16 vCPUs (AMD EPYC).", "rev-vdW-DF2 single point of a molecule in the DFT code, with a search for lower electronic states (5 atoms): 23 s on 8 vCPUs (AMD EPYC).", "RPBE single point of a molecule in the DFT code, with a search for lower electronic states (5 atoms): 12 s on 8 vCPUs (AMD EPYC).", "HSE06-D3(BJ) single point of a molecule in the DFT code, with a search for lower electronic states (5 atoms): 20 s on 8 vCPUs (AMD EPYC).", "ωB97M-V single point of a molecule in the DFT code, with a search for lower electronic states (5 atoms): 39 s on 8 vCPUs (AMD EPYC).", "HSE06-D3(BJ) single point, with a search for lower electronic states (95 atoms): 11 s on one H200.", "ωB97M-V single point, with a search for lower electronic states (95 atoms): 21 s on one H200.", "rev-vdW-DF2 single points on 3 structures in the DFT code, with a search for lower electronic states (100 atoms): 216 s on 16 vCPUs (Intel Xeon).", "RPBE single points on 3 structures in the DFT code, with a search for lower electronic states (100 atoms): 93 s on 16 vCPUs (AMD EPYC).", "HSE06-D3(BJ) single points on 3 structures in the DFT code, with a search for lower electronic states (100 atoms): 38 s on one H200.", "ωB97M-V single points on 3 structures in the DFT code, with a search for lower electronic states (100 atoms): 80 s on one H200.", "r²SCAN+rVV10 force constants by finite differences in the DFT code, 4 runs (95 to 100 atoms): 562 to 1,494 s each on 16 vCPUs (Intel Xeon).", "r²SCAN+rVV10 force constants by finite differences in the DFT code (5 atoms): 74 s on 8 vCPUs (AMD EPYC).", "single points of a molecule or a capped cluster in HSE06-D3(BJ), ωB97M-V, r²SCAN+rVV10, in a triple-zeta basis, in the DFT code, 5 runs (5 to 17 atoms): 7 to 17 s each on 8 vCPUs (AMD EPYC).", "CCSD(T) of a molecule or a capped cluster in a triple-zeta basis, with MP2 in a quadruple-zeta one, in the DFT code (12 atoms): 19 s on 16 vCPUs (AMD EPYC).", "CCSD(T) of a molecule or a capped cluster in a triple-zeta basis, with MP2 in a quadruple-zeta one, in the DFT code (5 atoms): 17 s on 8 vCPUs (AMD EPYC).", "CCSD(T) of a molecule or a capped cluster in a triple-zeta basis, with MP2 in a quadruple-zeta one, in the DFT code, 3 runs (17 atoms): 42 to 55 s each on 32 vCPUs (AMD EPYC)."]}